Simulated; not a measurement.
{"formula": "Ca2La", "space_group": "Cmcm", "property": "electric field gradients and quadrupole couplings", "method": {"name": "r²SCAN", "program": "dft", "known_error": "In our tests on 74 crystals, none a known magnet or with a U, 83 quadrupole couplings lay typically 10% from the measured ones, but small ones can be far off, and in four salts with nearly degenerate d orbitals Fe's Mössbauer splittings were mostly 1.6 to 3 times too large."}, "notes": ["The gradients are for atoms at rest. Vzz is the tensor's principal value of largest size. A coupling is the size of eQVzz/h, for the isotope's tabulated quadrupole moment Q (Stone, IAEA, INDC(NDS)-0833, 2021). A site's number counts its element's sites in the structure's order.", "The gradients are those of the magnetic state, whose order, uneven filling of the orbitals or slight distortion can give a site a gradient or an asymmetry that the structure's symmetry forbids. Where it makes a site's atoms differ, the largest is given. An NQR line leaves out the hyperfine field of that order, which would split it.", "The remaining notes are on the crystal's structure and ground state.", "r²SCAN can give a metal moments that are too large, or that the real one lacks, and can choose the wrong order."], "caution": "Some of these results are doubtful; see the notes after them.", "values": {"sites": {"Ca1": {"Vzz_1e21_V_per_m2": -0.58, "asymmetry": 0.97, "isotope": "43Ca", "quadrupole_coupling_size_MHz": 0.568, "highest_NQR_line_MHz": 0.109}, "Ca2": {"Vzz_1e21_V_per_m2": 0.45, "asymmetry": 0.6, "isotope": "43Ca", "quadrupole_coupling_size_MHz": 0.441, "highest_NQR_line_MHz": 0.091}, "La": {"Vzz_1e21_V_per_m2": -6.64, "asymmetry": 0.57, "Vzz_axis": "along b", "isotope": "139La", "quadrupole_coupling_size_MHz": 33.1, "highest_NQR_line_MHz": 6.84}}}, "structure": {"cell": {"a": 3.821, "b": 20.691, "c": 6.266}, "sites": [["Ca", "4c", 0, 0.0563, 0.25], ["Ca", "4c", 0, 0.3867, 0.25], ["La", "4c", 0, 0.7245, 0.25]], "relaxed_in": "r²SCAN", "starting_structure": "a calculated one from the Alexandria database"}, "ground_state": {"method": "r²SCAN", "program": "dft", "energy_above_hull_meV_per_atom": 16, "magnetic_order": "ferromagnetic"}, "notes_on_the_results": {"notes": ["At Ca1 and Ca2, a coarser mesh of k-points may change the gradient by up to a quarter, or by 0.04 × 10²¹ V/m² where it is small.", "Where the asymmetry is near 1, Vzz's sign and axis say little."]}, "run_times": {"this_property": ["r²SCAN single point with electric field gradients, 2 runs (6 atoms, spin-polarised): 59 s (800 k-points) and 78 s (1,620 k-points) on 16 vCPUs (AMD EPYC)."]}}